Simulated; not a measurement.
{"formula": "TiO2", "space_group": "P4_2/mnm", "property": "point defect", "of": {"defect": "Au on Ti's site"}, "method": {"name": "HSE06 supercell at one k-point, with the atoms relaxed from where r²SCAN left them after a search in PBEsol, and corrected for its size, with r²SCAN's changes of energy in a larger supercell of 192 atoms", "program": "VASP 6.6.1, with our DFT code for the band gap and the permittivities, and pydefect 0.10.1 for the correction", "known_error": "Twelve levels of V to Ni in five semiconductors, none an oxide or halide, lay 0.2 eV too near the valence band on average and up to 0.75; those tests had no larger supercell, no relaxation in the hybrid and no 4d or 5d guest. This method failed a later check on impurities of many sorts, though it would have passed without the cases in Ge. It missed 11 of 52 measured levels, and we allowed at most a fifth. With each missed one put at a band edge, it was off by 17% of the gap on average, and a guess of mid-gap by 24%. That leaves out 54 more, which it hadn't settled or hadn't been run for. Of the 33 in hosts other than Ge it missed 2, and was off by 9%, against that guess's 24%."}, "notes": ["Charges from +1 to −3 were calculated, in a supercell of 78 atoms whose images lie 9.7 Å apart. There, at one mean-value k-point, away from Γ, VASP relaxed 23 defect structures with PBEsol, and then, with r²SCAN, the best at each charge that the defect held. A relaxation stops, often at its first step in the second functional, once it is predicted to gain under 4 meV more in the first or 8 meV in the second, and that gain is counted. One that runs out of steps may have up to 50 meV left. The size correction (after Kumagai and Oba) uses a static permittivity of over 200.", "Where Au has a partly filled d or f shell, its levels are less sure, since its starting structures and spins come from semilocal functionals, and a hybrid too can misplace such a shell.", "Each charge's spin was chosen at a k-point that splits degenerate levels, and in PBEsol unless another came close there, so a higher one may be the true one. Only the nearest neighbours are listed, so longer bonds may be left out.", "In such a compound of Ti, HSE06's gap may be too wide as well as too narrow, and the levels' depths err with it.", "Spin–orbit coupling is left out, though it is strong in the 5d shell of Au, so any level or spin that involves that shell is less sure.", "The remaining notes are on the crystal's structure and ground state.", "A real form can lie above another if it is made at high pressure or temperature. DFT can also misrank two forms, as r²SCAN puts rutile above anatase, and hcp Co above bcc.", "The gap in r²SCAN is typically 20 to 30% too narrow, by our tests."], "caution": "Some of these results are doubtful; see the notes after them.", "structure": {"cell": {"a": 4.597, "c": 2.954}, "sites": [["Ti", "2a", 0, 0, 0], ["O", "4f", 0.3046, 0.3046, 0]], "relaxed_in": "r²SCAN", "starting_structure": "a measured one from the Crystallography Open Database"}, "values": {"host_band_gap_eV": 3.4, "stable_charges": [1, -1, -2, -3], "further_charges_may_be_stable": true, "transition_levels": [{"charges": "+1/-1", "above_valence_band_eV": 1.59, "below_conduction_band_eV": 1.81}, {"charges": "-1/-2", "above_valence_band_eV": 2.28, "below_conduction_band_eV": 1.12}, {"charges": "-2/-3", "above_valence_band_eV": 2.58, "below_conduction_band_eV": 0.82}]}, "ground_state": {"method": "r²SCAN", "program": "our DFT code", "energy_above_hull_meV_per_atom": 14, "magnetic_order": "none"}, "notes_on_the_results": {"notes": ["VASP then relaxed the perfect cell and six of the defect's structures in HSE06, on the same lattice. The perfect cell's atoms moved by up to 0.01 Å, which gained 0.03 eV, and the defect's structures were given the same moves beforehand. The valence-band top is the perfect cell's highest level, moved by r²SCAN's step from its k-point to the true top. The gap of 3.40 eV is HSE06's by our DFT code on r²SCAN's structure, plus the 0.02 eV by which relaxing widened it at the cell's k-point.", "With r²SCAN, VASP also relaxed the states that are stable or nearly so in a larger supercell, of 192 atoms whose images lie 13.0 Å apart, and corrected them likewise. That changed their energies by +0.01 eV at +1, −0.02 eV at 0, −0.01 eV at −1, +0.04 eV at −2 and +0.11 eV at −3. HSE06 wasn't run in that cell, and its energies at those charges are given the same changes.", "As the Fermi level rises through the gap, the defect's charge goes from +1 to −1, then −2, then −3. (+1/−1) lies 1.59 eV above the valence-band top and 1.81 eV below the conduction-band bottom. It takes more than one electron at once, but there the charge 0 lies 0.08 eV higher, so near that a negative U isn't shown. (−1/−2) lies 2.28 eV above the valence-band top and 1.12 eV below the conduction-band bottom. (−2/−3) lies 2.58 eV above the valence-band top and 0.82 eV below the conduction-band bottom.", "Counting from the valence-band top, the study from r²SCAN's energies, in HSE06's gap of 3.38 eV on r²SCAN's structure, has (+1/−1) at 1.65 eV; (−1/−2) at 2.22 eV; (−2/−3) at 2.44 eV.", "At a charge of −1, it has 6 O at 1.99 to 2.42 Å, where Ti had 6 O at 1.94 to 1.99 Å. At a charge of −2, with one unpaired electron and 54% of the atoms' spin on one Au, it has 6 O at 2.10 to 2.39 Å, where Ti had 6 O at 1.94 to 1.99 Å. At a charge of −3, it has 6 O at 2.15 to 2.31 Å, where Ti had 6 O at 1.94 to 1.99 Å. At a charge of +1, it has 6 O at 1.98 Å, where Ti had 6 O at 1.94 to 1.99 Å.", "The defect's own relaxation in HSE06 gained 0.03 eV at +1, 0.02 eV at 0, 0.02 eV at −1, 0.03 eV at −2 and 0.07 eV at −3.", "The following capture's numbers are only for information, and aren't settled, since one of its two states isn't counted as stable. At a charge of +1 the defect can capture an electron from the conduction-band bottom, which frees 1.73 eV. The atoms then move, by 1.5 amu^½ Å in mass-weighted distance, and give 1.01 eV to phonons, so the emission peaks at 0.72 eV. Of that relaxation, 0.26 eV is the correction for the cell's size, mostly for the ions' polarisation beyond it. The motion and its forces are only those within the cell. By the forces that set off that motion, the phonons' mean energy is 80 meV, and so the Huang–Rhys factor is 13. That makes the band 0.67 eV wide at half its height in the cold, and 0.70 eV at 300 K. The two states' parabolas cross 0.13 eV up, which is the classical barrier to capture without light. Any error in HSE06's gap passes into these energies. This capture is at the level (+1/0), 1.68 eV above the valence-band top and 1.73 eV below the conduction-band bottom. That isn't among the levels above, since the state at a charge of 0 misses being stable by 0.08 eV where it comes nearest. In that state, with one unpaired electron and 44% of the atoms' spin on one Au, it has 6 O at 2.00 to 2.12 Å, where Ti had 6 O at 1.94 to 1.99 Å.", "The functionals r²SCAN, HSE06 and DD-RSH-CAM agree that this defect can turn positive (a donor level) or negative (an acceptor level), and that it is stable at a charge of +1, −1, −2 and −3. A level counts here however deep it is, and needn't dope the crystal. Further charges may be stable in each. Of the levels that can be compared, (−1/−2) differs most: r²SCAN, HSE06 and DD-RSH-CAM put it 66%, 67% and 59% of the way up their gaps, and differ by 8% of the gap. These results aren't independent: each hybrid starts from r²SCAN's structures and spins and tries no other charge, and r²SCAN takes HSE06's band edges.", "Across a series of dopants on Ti's site in this crystal, r²SCAN, HSE06 and DD-RSH-CAM mostly agree on the trend of the levels that all three give as values. Among 10 dopants, 41 pairs of those levels have the same charges and lie at least 5% of the gap apart in some functional, and all three put 37 of these pairs in the same order. That leaves out any level that one of them doesn't settle, on which they may agree less. On whether a dopant can turn positive, negative, both or neither anywhere in the gap, they agree for 12 of the 13 whose stable charges all three give.", "The remaining notes are on the crystal's structure and ground state.", "The crystal lies 14 meV per atom above another structure of this formula, a measured one (COD 7206075) in space group I4_1/amd."]}, "run_times": {"this_property": ["Our DFT code, r²SCAN single point (6 atoms, 144 k-points): 5 s on 4 vCPUs (AMD EPYC).", "Our DFT code, HSE06 single point with band energies (6 atoms, 200 k-points, bands at 3 k-points): 17 s on 16 vCPUs (AMD EPYC).", "Our DFT code, r²SCAN single point with band energies (6 atoms, 490 k-points, bands at 4 k-points): 9 s on 4 vCPUs (Intel Xeon).", "Our DFT code, r²SCAN DFPT Γ-point phonons, permittivity and Born charges with their ground state (6 atoms, 216 k-points, further k-points of its own for the field's response): 23 s on 4 vCPUs (AMD EPYC).", "Our DFT code, r²SCAN DFPT Γ-point phonons with their ground state (6 atoms, 882 k-points): 14 s on 16 vCPUs (AMD EPYC).", "pydefect, finite-size charge corrections, 42 runs: 1 to 7 s each on 4 vCPUs, summing to 1.8 min.", "Its runs, timed or not, include those on the perfect crystal, and the semilocal search for the defect's structures."]}}